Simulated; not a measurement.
{"material": "amorphous SiO₂/largely crystalline HfO₂ with an oxide layer of Mg, at 3.6×10¹⁴ cations/cm²", "family": "thinner and thicker dipole layers between amorphous silica and largely crystalline hafnia", "design": {"dopant": "Mg", "codopant": null, "share": 50, "cations": 4}, "added_cations_1e14_per_cm2": {"Mg": 3.63}, "method": "Learned potentials made this structure. NEP89 quenched the two films, and PET-MAD relaxed them, and then, with every mass set to 25 u, melted the middle of the stack at 5000 K, held it at 3200 K for 4.5 ps, cooled it to 1400 K in 9 ps and then to 100 K, and relaxed it. r²SCAN at 500 eV (PAW, Γ point, dipole correction) then relaxed it for up to 12 steps, towards 0.12 eV/Å. Atoms tagged 0 stayed where the potentials put them, and those tagged 2 moved as one body. The undoped stacks' and crystalline oxides' values were calculated beforehand in the DFT code, with the same PAW files. A threshold shift is the vacuum step of a blank, which is the same stack with a layer of HfO₂, less this stack's. The blank's layer has as many cations as this one. What HSE06 adds to the blank is taken from a blank with eight. No cell was tested for whether bonds still join the silica to the hafnia.", "check_against_measurements": "At this dose the method failed its check. With La, Al and Y, mean shifts from the blank were 0.165 V off, where predicting no shift gives 0.166, though the three came out in the measured order. From the stack with no layer, which wasn't the check's zero, they were 0.05 V off. The measured values were interpolated or scaled from other doses, and the other elements and quantities are unchecked at this one. Measured with Mg alone, in other stacks: −0.2 V (Ritzenthaler et al., ICICDT 2015) and −0.5 V (Sato et al., VLSI Symposium 2008), both at unknown doses.", "limits": "There is no silicon channel, gate metal or fixed charge, and the layer was put at the interface by hand. The potentials have no explicit long-range electrostatics. PET-MAD's energies favour large dipoles more than r²SCAN's do, so it probably exaggerates differences between layers. The slab's free faces can set its gap. The melt's height is fixed by an assumed volume for each oxide, which the added thickness mostly repeats.", "note": "This is one small glass. Its step scatters from glass to glass by 0.6 to 1.2 V, depending on the layer, so only the mean of many is a prediction. A state's shares are as the DFT code divides it among the atoms, and another division would give other shares.", "zero_of_the_shifts": "The blank only adds HfO₂ to HfO₂, which should shift nothing, yet its vacuum step lies 0.21 ± 0.05 V from that of the stack with no layer, for an unknown cause. So the zero of these shifts is unsure by about that much, and those from the blank were mostly more negative than the measured ones.", "threshold_shift_of_all_cells_V": {"mean": -0.235, "standard_error": 0.078, "cells": 127, "mean_from_the_stack_with_no_layer": -0.021}, "r2SCAN": {"vacuum_step_hafnia_less_silica_eV": -2.501, "slab_gap_eV": 3.428, "highest_filled_state_shares": {"Si": 0.05, "O": 0.94, "Hf": 0.0, "Mg": 0.01}, "lowest_empty_state_shares": {"Si": 0.0, "O": 0.39, "Hf": 0.61, "Mg": 0.0}, "threshold_shift_V": 0.566, "largest_force_left_eV_per_angstrom": 0.084, "dopants": {"Mg": {"effective_coordination_number": 3.5, "oxygen_bond_angstrom": 1.97, "share_of_its_oxygens_on_Si": 0.77, "share_of_its_oxygens_on_Hf": 0.46}}, "Si_O_Si_bridges": 42, "oxygens_on_one_Si": 13, "O_O_bonds": 0}, "structure_from_the_learned_potentials": {"cell_angstrom": [10.5, 10.5, 27.0], "elements": "Si O O O O Si Si O O O Si O Si O O Si Si O Si Si O O O O O O O Si O O Si O O O O O O O Si O Si Si O O Si O Si O O O O Si O O O O Si O O O Si O O Si O O Si O O Si Si Si O Hf Hf O O O O O O O O Hf O Hf O O O O O Hf O Hf O Hf O O O O O Hf Hf O O Hf Hf O O O O O Hf Hf O O O O Hf Hf O O O O Hf Hf O O O O Hf Hf O O Hf Hf O Hf Hf O O O Hf O O Mg O Mg O Mg O Mg", "tags": "00000101101101110010101010110010110000110110010101101101111000011010010022122212111111222121212112212111221211122211112212211211122222211221221111111111", "positions_angstrom": [[2.89, 8.423, 5.705], [7.888, 6.806, 6.053], [8.286, 2.009, 7.031], [9.665, 8.575, 5.557], [4.387, 8.602, 5.129], [10.15, 0.555, 12.626], [6.776, 9.222, 8.586], [4.165, 3.808, 9.433], [3.601, 5.381, 13.564], [8.072, 8.752, 7.722], [6.042, 0.504, 10.769], [9.906, 5.5, 10.652], [1.938, 3.24, 6.772], [6.149, 8.078, 9.543], [3.097, 4.132, 16.002], [8.8, 4.85, 9.677], [1.843, 8.073, 8.246], [3.144, 2.26, 6.292], [0.382, 7.963, 13.337], [1.388, 6.0, 6.247], [5.936, 2.196, 10.478], [4.971, 0.527, 5.54], [4.649, 10.298, 10.751], [1.742, 9.541, 5.348], [9.031, 3.224, 9.708], [8.966, 5.626, 8.241], [7.38, 5.096, 10.424], [3.615, 4.043, 14.455], [0.643, 9.047, 7.705], [0.4, 2.81, 6.468], [1.697, 2.916, 12.431], [2.182, 4.626, 6.009], [4.676, 7.041, 11.622], [3.015, 3.088, 11.47], [7.006, 9.18, 5.294], [5.868, 2.868, 5.984], [1.496, 6.551, 7.778], [10.315, 5.756, 5.949], [4.819, 6.384, 13.07], [0.49, 3.862, 16.068], [8.16, 8.385, 6.128], [7.311, 1.292, 13.509], [6.768, 0.459, 12.23], [10.125, 0.452, 6.077], [8.85, 5.644, 6.618], [0.96, 2.779, 10.569], [0.329, 9.528, 6.167], [2.282, 8.233, 9.746], [4.987, 1.571, 8.043], [8.907, 0.855, 13.66], [0.812, 7.032, 12.081], [9.874, 1.693, 7.049], [9.689, 0.918, 11.09], [1.478, 7.505, 14.467], [2.157, 7.042, 5.269], [0.859, 4.435, 12.652], [10.127, 2.031, 9.968], [2.041, 5.21, 10.404], [9.476, 7.4, 14.008], [5.635, 9.435, 7.459], [4.702, 1.822, 6.451], [6.578, 3.609, 8.345], [3.113, 8.473, 7.322], [0.826, 5.58, 11.385], [5.132, 3.545, 14.712], [1.97, 3.516, 8.357], [2.532, 3.702, 9.927], [10.328, 1.296, 8.534], [8.047, 4.34, 6.154], [5.349, 2.799, 9.053], [7.188, 3.207, 6.876], [5.518, 9.542, 5.846], [3.617, 2.169, 20.043], [0.116, 0.699, 21.436], [1.688, 7.775, 16.461], [7.112, 2.168, 20.047], [5.362, 4.656, 21.813], [5.367, 7.097, 21.864], [5.398, 8.739, 18.14], [5.368, 9.906, 21.809], [2.513, 2.971, 13.948], [7.176, 3.281, 16.263], [7.167, 8.929, 16.09], [3.63, 10.201, 17.718], [7.226, 2.888, 13.165], [0.344, 4.939, 17.802], [0.113, 4.697, 19.856], [0.111, 7.42, 20.05], [0.122, 9.948, 19.852], [0.187, 9.522, 12.885], [1.869, 9.903, 21.807], [5.455, 7.74, 16.16], [3.614, 4.697, 19.857], [3.745, 4.865, 17.805], [0.114, 2.171, 20.05], [7.07, 4.555, 14.662], [3.542, 8.72, 16.287], [3.615, 7.418, 20.053], [8.862, 4.656, 21.811], [6.551, 1.035, 14.918], [7.119, 7.416, 20.044], [1.92, 2.313, 16.504], [8.829, 7.723, 15.896], [2.055, 6.15, 17.623], [1.869, 1.844, 21.859], [3.617, 0.698, 21.434], [5.49, 2.141, 16.325], [8.861, 7.101, 21.871], [4.976, 6.112, 17.05], [6.163, 5.394, 12.907], [8.643, 0.894, 17.485], [3.621, 9.943, 19.852], [7.115, 5.95, 21.44], [8.863, 3.286, 20.338], [4.996, 3.322, 18.01], [5.045, 7.432, 14.26], [0.05, 9.034, 16.169], [10.222, 6.409, 16.552], [7.114, 0.701, 21.438], [8.864, 8.536, 20.335], [5.53, 0.687, 17.714], [1.862, 4.653, 21.812], [8.869, 9.909, 21.804], [9.274, 3.616, 18.055], [9.148, 2.709, 16.316], [1.864, 8.534, 20.335], [1.885, 0.844, 17.952], [1.773, 8.887, 18.184], [8.973, 4.123, 14.699], [5.362, 1.849, 21.866], [5.364, 3.288, 20.338], [5.368, 8.534, 20.337], [1.858, 7.095, 21.865], [7.115, 9.946, 19.855], [0.11, 5.949, 21.441], [7.194, 10.014, 17.806], [1.895, 3.545, 18.205], [1.865, 3.286, 20.336], [3.612, 5.948, 21.443], [7.316, 6.365, 15.628], [8.863, 1.849, 21.865], [7.116, 4.694, 19.856], [0.029, 10.336, 17.7], [0.203, 1.327, 16.164], [8.882, 8.787, 18.152], [6.377, 6.678, 10.729], [7.049, 0.014, 9.554], [4.08, 8.521, 10.34], [3.613, 1.251, 16.147], [0.103, 5.128, 14.501], [0.849, 1.602, 12.918], [6.561, 3.769, 11.616]]}, "structure_after_r2SCAN": {"cell_angstrom": [10.5, 10.5, 27.0], "elements": "Si O O O O Si Si O O O Si O Si O O Si Si O Si Si O O O O O O O Si O O Si O O O O O O O Si O Si Si O O Si O Si O O O O Si O O O O Si O O O Si O O Si O O Si O O Si Si Si O Hf Hf O O O O O O O O Hf O Hf O O O O O Hf O Hf O Hf O O O O O Hf Hf O O Hf Hf O O O O O Hf Hf O O O O Hf Hf O O O O Hf Hf O O O O Hf Hf O O Hf Hf O Hf Hf O O O Hf O O Mg O Mg O Mg O Mg", "tags": "00000101101101110010101010110010110000110110010101101101111000011010010022122212111111222121212112212111221211122211112212211211122222211221221111111111", "positions_angstrom": [[2.89, 8.423, 5.705], [7.888, 6.806, 6.053], [8.286, 2.009, 7.031], [9.665, 8.575, 5.557], [4.387, 8.602, 5.129], [10.285, 0.621, 12.566], [6.776, 9.222, 8.586], [4.215, 3.854, 9.36], [3.695, 5.462, 13.437], [8.072, 8.752, 7.722], [6.079, 0.519, 10.774], [10.002, 5.532, 10.613], [1.938, 3.24, 6.772], [6.138, 8.093, 9.524], [3.354, 4.24, 15.827], [8.877, 4.874, 9.671], [1.843, 8.073, 8.246], [3.144, 2.26, 6.292], [0.615, 8.064, 13.17], [1.388, 6.0, 6.247], [5.943, 2.202, 10.463], [4.971, 0.527, 5.54], [4.69, 10.31, 10.816], [1.742, 9.541, 5.348], [9.089, 3.253, 9.694], [8.966, 5.626, 8.241], [7.459, 5.106, 10.401], [3.802, 4.103, 14.27], [0.643, 9.047, 7.705], [0.4, 2.81, 6.468], [1.776, 2.973, 12.34], [2.182, 4.626, 6.009], [4.646, 7.037, 11.466], [3.106, 3.108, 11.391], [7.006, 9.18, 5.294], [5.868, 2.868, 5.984], [1.496, 6.551, 7.778], [10.315, 5.756, 5.949], [4.893, 6.46, 12.918], [0.722, 4.034, 15.828], [8.16, 8.385, 6.128], [7.485, 1.368, 13.431], [6.864, 0.517, 12.209], [10.125, 0.452, 6.077], [8.85, 5.644, 6.618], [1.014, 2.824, 10.57], [0.329, 9.528, 6.167], [2.293, 8.258, 9.738], [4.987, 1.571, 8.043], [9.053, 0.872, 13.616], [0.978, 7.097, 11.939], [9.874, 1.693, 7.049], [9.754, 0.975, 11.071], [1.754, 7.655, 14.267], [2.157, 7.042, 5.269], [1.012, 4.52, 12.569], [10.189, 2.073, 9.945], [2.154, 5.257, 10.309], [9.747, 7.467, 13.872], [5.635, 9.435, 7.459], [4.702, 1.822, 6.451], [6.578, 3.609, 8.345], [3.113, 8.473, 7.322], [0.95, 5.636, 11.28], [5.332, 3.63, 14.482], [1.97, 3.516, 8.357], [2.609, 3.738, 9.869], [10.328, 1.296, 8.534], [8.047, 4.34, 6.154], [5.362, 2.795, 9.034], [7.188, 3.207, 6.876], [5.518, 9.542, 5.846], [3.899, 2.367, 19.788], [0.398, 0.896, 21.181], [1.971, 7.945, 16.241], [7.394, 2.366, 19.793], [5.643, 4.854, 21.558], [5.649, 7.295, 21.609], [5.676, 8.904, 17.884], [5.65, 10.103, 21.554], [2.666, 3.022, 13.855], [7.398, 3.48, 16.07], [7.423, 9.106, 15.837], [3.886, 10.377, 17.468], [7.453, 2.958, 13.059], [0.618, 5.093, 17.56], [0.395, 4.894, 19.601], [0.393, 7.618, 19.796], [0.403, 10.145, 19.597], [0.374, 9.61, 12.746], [2.151, 10.1, 21.552], [5.723, 7.903, 15.902], [3.896, 4.895, 19.602], [4.004, 5.049, 17.569], [0.396, 2.369, 19.795], [7.271, 4.724, 14.48], [3.803, 8.899, 16.054], [3.896, 7.615, 19.798], [9.144, 4.854, 21.556], [6.785, 1.153, 14.879], [7.4, 7.613, 19.79], [2.148, 2.46, 16.232], [9.077, 7.891, 15.737], [2.326, 6.311, 17.38], [2.15, 2.042, 21.604], [3.899, 0.896, 21.179], [5.716, 2.335, 16.175], [9.142, 7.298, 21.616], [5.226, 6.264, 16.762], [6.246, 5.482, 12.749], [8.894, 1.077, 17.266], [3.902, 10.14, 19.598], [7.397, 6.148, 21.185], [9.145, 3.484, 20.083], [5.295, 3.54, 17.831], [5.18, 7.548, 14.051], [0.326, 9.196, 15.934], [10.46, 6.58, 16.382], [7.395, 0.898, 21.184], [9.146, 8.734, 20.081], [5.772, 0.879, 17.562], [2.144, 4.85, 21.557], [9.15, 10.107, 21.549], [9.53, 3.788, 17.824], [9.372, 2.89, 16.086], [2.146, 8.731, 20.08], [2.121, 1.003, 17.69], [2.047, 9.06, 17.949], [9.169, 4.322, 14.495], [5.644, 2.047, 21.611], [5.645, 3.486, 20.083], [5.649, 8.732, 20.082], [2.14, 7.292, 21.61], [7.397, 10.144, 19.6], [0.392, 6.146, 21.186], [7.436, 10.211, 17.536], [2.162, 3.703, 17.964], [2.147, 3.484, 20.081], [3.893, 6.146, 21.188], [7.538, 6.559, 15.406], [9.144, 2.046, 21.61], [7.397, 4.891, 19.602], [0.276, 10.514, 17.442], [0.419, 1.499, 15.928], [9.13, 8.962, 17.892], [6.317, 6.597, 10.568], [7.06, 0.016, 9.549], [4.107, 8.568, 10.27], [3.874, 1.412, 15.959], [0.274, 5.358, 14.325], [0.948, 1.685, 12.9], [6.645, 3.76, 11.538]]}, "run_times": ["melt and quench of 2 cells with the learned potential PET-MAD, 64 runs (152 atoms): 2,771 to 5,399 s each on 4 vCPUs (AMD EPYC, Intel Xeon).", "r²SCAN relaxation, 128 runs (152 atoms): 72 to 537 s each on 16 vCPUs (AMD EPYC, Intel Xeon).", "HSE06 single point, 4 runs (152 atoms): 340 to 747 s each on 16 vCPUs (AMD EPYC, Intel Xeon)."]}